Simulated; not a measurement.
{"material": "amorphous Co₆₉Nb₁₇Si₁₄", "nominal_atomic_percent": {"Co": 69.0, "Nb": 17.0, "Si": 14.0}, "how_its_cells_were_made": "The learned potential PET-OMat-S 1.0 cooled 4 melts of about 100 atoms (starting temperature 2000 to 2300 K) at 23 to 25 K/ps, with its pressure corrected to DFT's, to 45% of their starting temperature, and then to 300 K in a few ps. VASP, in r²SCAN at one k-point, with collinear spin from a ferromagnetic start, then relaxed each glass's atoms and volume at 0 K. So fast a quench leaves more disorder than a real glass has, and the composition may really crystallise or unmix.", "cell": "Number 3 of 4. One cell's values scatter about the glass's.", "atoms_in_the_cell": {"Co": 69, "Nb": 17, "Si": 14}, "structure": {"method": "A learned potential's quench, relaxed in r²SCAN by VASP.", "cubic_cell_side_angstrom": 10.646, "positions_angstrom": {"Co": [[4.13, 6.14, 6.58], [2.5, 7.43, 8.12], [7.79, 5.24, 5.09], [2.69, 8.04, 5.87], [9.9, 6.25, 1.48], [9.25, 10.41, 9.39], [9.52, 10.49, 1.95], [9.33, 6.74, 3.73], [8.88, 0.68, 4.51], [7.27, 9.1, 7.74], [0.5, 7.89, 4.81], [4.82, 8.41, 7.25], [0.38, 7.44, 7.07], [1.12, 3.79, 4.54], [1.62, 1.43, 4.9], [10.0, 8.49, 0.1], [5.55, 4.96, 7.99], [0.68, 9.12, 8.69], [7.97, 0.91, 7.14], [10.17, 5.5, 5.53], [5.54, 7.77, 2.67], [2.06, 6.38, 1.28], [10.35, 2.16, 2.91], [7.18, 7.63, 4.25], [3.83, 2.65, 1.28], [5.62, 1.18, 2.23], [9.47, 2.94, 8.05], [6.7, 9.58, 5.58], [3.09, 6.99, 3.52], [2.6, 9.37, 3.83], [7.59, 8.8, 10.16], [7.51, 0.61, 0.8], [2.68, 4.54, 2.58], [2.69, 0.19, 9.55], [6.08, 7.21, 0.46], [5.13, 1.22, 10.31], [6.51, 7.12, 8.74], [7.38, 5.84, 2.37], [8.46, 3.96, 1.37], [1.42, 1.89, 0.48], [0.91, 5.91, 3.46], [8.71, 7.43, 6.09], [4.8, 8.01, 4.9], [3.13, 3.78, 6.53], [3.97, 10.26, 5.59], [2.15, 8.48, 10.45], [6.74, 5.08, 10.34], [1.79, 5.87, 5.96], [5.81, 9.63, 1.18], [4.68, 3.21, 3.43], [9.07, 9.01, 4.11], [9.29, 4.57, 9.95], [9.19, 7.85, 8.49], [2.34, 5.05, 8.26], [1.31, 9.96, 6.23], [5.54, 5.85, 4.19], [2.68, 1.25, 7.08], [10.53, 5.25, 7.81], [5.42, 4.0, 5.6], [2.7, 4.39, 0.06], [3.62, 1.03, 3.55], [1.28, 0.34, 2.43], [6.93, 3.76, 3.57], [7.21, 3.17, 6.74], [6.37, 3.05, 1.22], [7.27, 10.2, 3.09], [0.7, 3.62, 9.43], [4.97, 2.79, 7.78], [9.42, 4.43, 3.42]], "Nb": [[6.49, 1.43, 4.89], [0.49, 1.01, 8.26], [9.67, 1.99, 0.09], [4.78, 9.11, 9.64], [8.16, 8.24, 1.86], [7.27, 2.7, 9.23], [5.27, 0.43, 7.51], [8.11, 5.3, 7.77], [0.55, 4.18, 1.36], [0.68, 6.45, 9.84], [3.33, 10.59, 1.25], [9.37, 2.86, 5.49], [4.79, 5.32, 1.75], [2.89, 2.55, 9.09], [4.01, 6.3, 9.7], [9.56, 9.74, 6.59], [0.82, 8.35, 2.14]], "Si": [[4.08, 2.02, 5.55], [5.06, 9.91, 3.56], [0.71, 10.37, 0.17], [2.92, 9.66, 7.73], [4.95, 3.72, 10.11], [3.42, 4.93, 4.59], [0.31, 10.25, 4.22], [0.98, 3.34, 6.94], [2.06, 2.43, 2.74], [6.39, 6.92, 6.37], [8.44, 6.63, 10.36], [6.97, 0.13, 9.32], [8.08, 1.89, 2.66], [3.77, 7.91, 1.27]]}}, "density": {"method": "The volume that VASP's r²SCAN gave after the learned potential's quench.", "known_error": "Against 31 measured amorphous metals it was 3% high on average, and its root-mean-square error in a change was 9%.", "g_per_cm3": 8.31}}